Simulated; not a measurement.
{"material": "amorphous Sb₂₃Se₅₁S₂₆", "nominal_atomic_percent": {"S": 26.0, "Sb": 23.0, "Se": 51.0}, "how_its_cells_were_made": "A learned potential (a NEP) cooled 6 melts of about 100 atoms (starting temperature 1200 K) at 0.7 K/ps, under 0.3 GPa, and another, PET-MAD, annealed them. VASP, in r²SCAN+rVV10 without spin, then relaxed each glass's atoms and volume at 0 K. The melts were cooled under a load, which was chosen to bring six trial glasses near their measured densities. So fast a quench leaves more disorder than a real glass has, and the composition may really crystallise or unmix.", "cell": "Number 3 of 6. One cell's values scatter about the glass's.", "atoms_in_the_cell": {"S": 25, "Sb": 22, "Se": 49}, "structure": {"method": "A learned potential's quench, last relaxed in r²SCAN+rVV10 by our DFT code.", "cubic_cell_side_angstrom": 14.102, "positions_angstrom": {"S": [[0.83, 12.47, 3.8], [8.53, 6.38, 6.07], [0.6, 6.65, 1.53], [3.12, 10.17, 9.82], [6.45, 12.41, 6.88], [4.29, 2.5, 5.52], [8.58, 9.91, 12.81], [3.75, 1.67, 0.39], [7.45, 10.48, 9.39], [6.56, 11.52, 1.55], [5.32, 10.98, 12.28], [6.67, 14.02, 4.17], [11.31, 3.85, 3.82], [13.13, 3.75, 0.9], [6.97, 3.97, 3.77], [11.79, 5.08, 0.43], [3.02, 10.97, 1.17], [11.48, 10.37, 9.15], [5.32, 7.12, 4.36], [4.84, 4.91, 0.49], [0.18, 9.25, 11.08], [9.34, 2.76, 0.91], [10.09, 12.92, 11.71], [13.62, 2.35, 9.78], [1.78, 9.09, 4.27]], "Sb": [[11.84, 0.51, 9.24], [10.1, 8.46, 8.49], [0.17, 7.32, 4.71], [4.75, 3.18, 3.17], [6.38, 5.33, 5.76], [11.9, 9.9, 11.5], [12.62, 2.3, 5.21], [10.08, 7.86, 4.58], [6.67, 9.78, 7.08], [1.21, 14.03, 1.95], [6.84, 6.3, 1.38], [3.13, 7.1, 9.16], [0.63, 10.37, 2.45], [9.7, 7.85, 13.53], [10.89, 10.65, 1.66], [4.83, 9.97, 2.41], [4.19, 12.31, 5.78], [5.26, 12.5, 9.3], [6.67, 9.13, 11.43], [3.03, 9.92, 12.32], [7.75, 11.7, 3.69], [0.82, 10.69, 9.23]], "Se": [[5.09, 8.08, 0.63], [9.73, 1.04, 13.64], [4.89, 13.91, 0.97], [6.71, 0.35, 10.18], [9.94, 2.26, 2.98], [6.62, 0.9, 2.21], [2.08, 5.46, 5.29], [8.51, 8.81, 2.81], [12.81, 0.27, 1.31], [9.82, 12.81, 2.62], [8.46, 3.17, 10.39], [11.67, 13.21, 5.43], [5.67, 7.34, 8.17], [0.71, 2.49, 8.0], [7.12, 6.37, 9.76], [4.07, 9.84, 6.66], [13.8, 8.31, 7.08], [12.65, 12.97, 11.24], [0.47, 3.47, 13.15], [1.92, 12.4, 12.7], [3.93, 7.01, 11.53], [1.8, 6.83, 13.66], [1.05, 13.06, 10.62], [10.32, 3.98, 11.67], [11.37, 1.98, 12.13], [3.61, 5.95, 3.57], [11.08, 7.39, 11.36], [13.67, 4.17, 6.75], [3.68, 3.88, 10.85], [10.75, 2.46, 7.21], [9.93, 9.86, 6.25], [9.51, 13.34, 9.67], [2.43, 1.27, 5.29], [3.39, 4.54, 8.59], [3.23, 13.62, 7.76], [12.26, 9.94, 3.72], [13.14, 13.34, 7.32], [12.75, 12.17, 0.43], [5.22, 3.01, 13.5], [2.88, 1.67, 10.59], [8.92, 1.41, 6.17], [12.07, 6.86, 7.75], [8.47, 4.7, 8.64], [9.53, 13.22, 6.35], [0.34, 5.59, 12.3], [1.29, 2.2, 3.37], [7.89, 6.1, 13.08], [12.66, 7.21, 1.22], [4.63, 0.3, 11.42]]}}, "density": {"method": "The volume that VASP's r²SCAN+rVV10 gave after the learned potential's quench.", "known_error": "It was about 4% under the measured density in 32 chalcogenide glasses and films.", "g_per_cm3": 4.35}, "thermal_conductivity": {"method": "Calculated by the harmonic theory of Allen and Feldman, in r²SCAN+rVV10 without spin, by our plane-wave PAW DFT code. That relaxed the cell's atoms again at its volume, to 0.003 eV/Å, and found its force constants by perturbation theory, at 300 eV and Γ. They were interpolated to 4×4×4 wavevectors. The long-ranged forces of the Born charges are left out in this cell, where the filled and empty levels at that k-point, which may be a defect's, lie within 0.5 eV, and the levels there are smeared by 0.05 eV. A mode's diffusivity sums its couplings to the others by the heat flux, and we gave that sum's delta function a Gaussian's standard deviation of 0.39 meV, which is four spacings of the lower half of the modes. The modes have Bose–Einstein statistics, and the structure is frozen at every temperature. Anharmonicity, the long free paths of sound waves, any electrons' heat and a film's interfaces are left out.", "known_error": "It usually reads low, and it failed its check on changes. For about 35 chalcogenide glasses and films at room temperature, it gave a median of about 0.75 of the measured value, and 0.6 to 1.15 for eight in ten. Most bulk selenides read about 0.7, as did Ge₂Sb₂Te₅, the best-measured film, while one laboratory's films and two Te-rich glasses mostly read high. It followed the changes among bulk Ge–Ga–Se glasses, but among like tellurides it did worse than assuming none. Other temperatures are unchecked, and many such glasses soften or crystallise below 600 K.", "at_300_k_w_per_m_k": 0.154, "along_x_y_and_z_at_300_k_w_per_m_k": [0.162, 0.159, 0.14], "by_temperature_w_per_m_k": {"100 K": 0.142, "150 K": 0.149, "200 K": 0.152, "250 K": 0.153, "300 K": 0.154, "400 K": 0.155, "500 K": 0.155, "600 K": 0.155}}, "run_times": ["r²SCAN+rVV10 relaxation, perturbation theory and Allen–Feldman sums in our DFT code (96 atoms): 904 s on 16 vCPUs (AMD EPYC)."]}